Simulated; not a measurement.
{"formula": "La2ZnAs4", "space_group": "I-4m2", "property": "Bader charges", "method": {"name": "r²SCAN, with Bader's analysis of the density", "program": "our DFT code", "known_error": "In our tests on over 100 crystals, our DFT code's and VASP's mean charges of an element differed by 0.01 e in the median, and by about 0.3 e at most, in perchlorates, where our DFT code's match a calculation with all the electrons."}, "notes": ["Sites are numbered by element in the order of the structure's list, and are given only where an element's atoms differ by 0.05 e or more.", "A Bader charge is not an oxidation state: in a salt it's usually smaller, and in an alloy it also counts how the atoms share the space.", "Our own script averages the atoms' charges, and gives any maximum of the density on a bond between two like atoms of a non-metal or metalloid to those atoms.", "Electrons between the atoms, as in an electride, count as an atom's unless the density has a maximum there."], "structure": {"cell": {"a": 4.02, "c": 20.723}, "sites": [["La", "4e", 0, 0, 0.1202], ["Zn", "2c", 0, 0.5, 0.25], ["As", "4e", 0, 0, 0.3221], ["As", "4f", 0, 0.5, 0.0004]], "relaxed_in": "r²SCAN", "starting_structure": "a calculated one from the Materials Project"}, "values": {"mean_charges_e": {"La": 1.63, "Zn": 0.4, "As": -0.91}, "charges_of_unlike_sites_e": {"As1": -1.22, "As2": -0.61}, "mean_basin_volumes_Å3": {"La": 21.6, "Zn": 15.1, "As": 27.3}}, "ground_state": {"method": "r²SCAN", "program": "our DFT code", "energy_above_hull_meV_per_atom": 66, "magnetic_order": "none"}, "run_times": {"this_property": ["Our DFT code, r²SCAN single point with Bader charges (7 atoms, 576 k-points): 44 s on 4 vCPUs (Intel Xeon)."]}}